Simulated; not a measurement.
{"formula": "MgZnSe2", "space_group": "Cm", "property": "point defect", "of": {"defect": "Al on Mg's site", "site": ["Mg", "2a", 0.2461, 0, 0.7402]}, "method": {"name": "DD-RSH-CAM supercell at one k-point, with the atoms held where r²SCAN+rVV10 left them after a search in PBEsol, and corrected for its size", "program": "VASP 6.6.1, with our DFT code for the band gap and the permittivities, and pydefect 0.10.1 for the correction", "known_error": "Seventeen donors' levels were 0.19 eV from measured ones on average, but the six deeper than 0.1 eV were 0.4 off and the worst 1.7."}, "notes": ["Charges from +1 to −1 were calculated, in a supercell of 48 atoms whose images lie 10.8 Å apart. There, at one mean-value k-point, away from Γ, VASP relaxed eleven defect structures with PBEsol, and then, with r²SCAN+rVV10, the best at each charge that the defect held. A relaxation stops, often at its first step in the second functional, once it is predicted to gain under 4 meV more in the first or 8 meV in the second, and that gain is counted. One that runs out of steps may have up to 50 meV left. The size correction (after Kumagai and Oba) uses a static permittivity of 7.8 to 8.1 by axis. Of two sites it is on the one that is lowest at a charge of +1, by 0.01 eV in PBEsol. Its other charges were started only there, and on another site its levels may differ.", "Only the nearest neighbours are listed, so longer bonds may be left out.", "A shallow level's depth isn't the hybrid's own, since the model takes its mass and permittivity from the study in r²SCAN.", "The remaining notes are on the crystal's structure and ground state.", "The gap in r²SCAN+rVV10 is typically 20 to 30% too narrow, by our tests."], "caution": "Some of these results are doubtful; see the notes after them.", "structure": {"cell": {"a": 13.558, "b": 4.078, "c": 7.106, "beta": 99.82}, "sites": [["Mg", "2a", 0, 0, 0], ["Mg", "2a", 0.2461, 0, 0.7402], ["Zn", "2a", 0.4944, 0, 0.492], ["Zn", "2a", 0.7483, 0, 0.2495], ["Se", "2a", 0.1913, 0, 0.0683], ["Se", "2a", 0.4371, 0, 0.8005], ["Se", "2a", 0.6781, 0, 0.5452], ["Se", "2a", 0.932, 0, 0.3161]], "relaxed_in": "r²SCAN+rVV10", "starting_structure": "a calculated one from the Alexandria database"}, "values": {"host_band_gap_eV": 3.78, "stable_charges": [1, 0], "transition_levels": [{"charges": "+1/0", "above_valence_band_eV": 3.74, "below_conduction_band_eV": 0.04, "kind": "shallow donor"}]}, "ground_state": {"method": "r²SCAN+rVV10", "program": "our DFT code", "energy_above_hull_meV_per_atom": 26, "magnetic_order": "none"}, "notes_on_the_results": {"notes": ["VASP then ran DD-RSH-CAM on three of the defect's structures and on the perfect cell, with the atoms held. Those are the states that were stable in r²SCAN or might become so, and the hybrid hasn't tested any other charge. The valence-band top is the perfect cell's highest level, moved by r²SCAN's step from its k-point to the true top, and the gap of 3.8 eV is DD-RSH-CAM's by our DFT code. DD-RSH-CAM's share of exact exchange falls from 100% at short range to 19% at long range, which is the inverse of the crystal's electronic permittivity, and is half way between at 0.4 Å.", "As the Fermi level rises through the gap, the defect's charge goes from +1 to 0. (+1/0) is shallow: no deeper state of its electron was found, and a hydrogen-like model with a calculated band mass of 0.18 free-electron masses binds it by roughly 0.039 eV. No negative state was found to be stable in the gap (though the crossing (+1/−1) lies only 0.03 eV inside the conduction band).", "Counting from the valence-band top, the study from r²SCAN+rVV10's energies, in HSE06's gap of 3.0 eV, has (+1/0) shallow, about 0.039 eV from the conduction-band bottom by a hydrogen-like model.", "At a charge of +1, it has 4 Se at 2.42 Å, where Mg had 4 Se at 2.55 Å.", "Another form of this crystal is 2 meV per atom lower, so this one may be unstable to a distortion that this supercell can't hold."]}, "run_times": {"this_property": ["Our DFT code, r²SCAN DFPT permittivity and Born charges with their ground state (8 atoms, 80 k-points, further k-points of its own for the field's response): 27 s on 16 vCPUs (AMD EPYC).", "Our DFT code, RPA@r²SCAN dielectric matrix at one q-point with its ground state (8 atoms, 4 k-points, 807 empty bands, 150 eV screening cutoff): 16 s on 16 vCPUs (AMD EPYC).", "Our DFT code, DD-RSH-CAM single point (8 atoms, 64 k-points): 66 s on 16 vCPUs (AMD EPYC).", "Our DFT code, r²SCAN single point, 2 runs (8 atoms): 10 s (60 k-points) and 20 s (225 k-points) on 4 vCPUs (AMD EPYC).", "Our DFT code, r²SCAN single point with band energies, 3 runs (8 atoms): from 9 s (60 k-points, bands at 5 k-points) to 26 s (96 k-points, bands at 4 k-points) on 4 vCPUs, summing to 60 s.", "Our DFT code, HSE06 single point (8 atoms, 64 k-points): 33 s on 16 vCPUs (AMD EPYC).", "Our DFT code, r²SCAN DFPT Γ-point phonons, permittivity and Born charges with their ground state (8 atoms, 80 k-points, further k-points of its own for the field's response): 43 s on 16 vCPUs (AMD EPYC).", "pydefect, finite-size charge corrections, 12 runs: 2 to 3 s each on 4 vCPUs, summing to 29 s.", "Its runs, timed or not, include those on the perfect crystal, and the semilocal search for the defect's structures."]}}